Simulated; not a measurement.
{"formula": "Mg2Ge2As3P", "space_group": "C2", "property": "band gap", "method": {"name": "HSE06, without phonons or spin–orbit coupling, but for the values that name the coupling", "program": "dft", "known_error": "In our tests on 150 semiconductors to which it gave 1 to 4 eV, HSE06 missed the measured gap by 0.3 eV on average, and was up to about 1 eV too narrow in ionic ones."}, "structure": {"cell": {"a": 12.412, "b": 5.932, "c": 5.891, "beta": 117.86}, "sites": [["Mg", "4c", 0.1209, 0, 0.8637], ["Ge", "4c", 0.1235, 0.488, 0.3786], ["As", "2a", 0, 0.7149, 0], ["As", "4c", 0.2501, 0.7412, 0.727], ["P", "2b", 0, 0.2742, 0.5]], "relaxed_in": "r²SCAN", "starting_structure": "a calculated one from the Open Quantum Materials Database"}, "values": {"band_gap_eV": 1.78, "gap_type": "direct", "valence_top_at": "Γ", "conduction_bottom_at": "Γ", "least_direct_gap_eV": 1.78, "band_gap_with_spin_orbit_eV": 1.74}, "ground_state": {"method": "r²SCAN", "program": "dft", "energy_above_hull_meV_per_atom": 12, "band_gap_eV": 1.46, "magnetic_order": "none"}, "notes_on_the_results": {"notes": ["The gap with spin–orbit coupling is HSE06's, less the 0.04 eV that the coupling takes from the gap in r²SCAN on this structure."]}, "run_times": {"this_property": ["HSE06 single point with band energies (8 atoms, 75 k-points, bands at 3 k-points): 1.8 min on 16 vCPUs (AMD EPYC).", "r²SCAN+SOC single point with band energies (8 atoms, 60 k-points, with a search for the band edges): 2.6 min on 16 vCPUs (AMD EPYC).", "Together these used 71 vCPU-minutes.", "Of these, the runs added for a study of the band edges with spin–orbit coupling used 42 vCPU-minutes."]}}